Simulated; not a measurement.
{"formula": "BaMo4O8(PO4)2", "space_group": "I-42m", "property": "point defect", "of": {"defect": "Cl on O's site", "site": ["O", "8i", 0.1411, 0.1411, 0.2211]}, "method": {"name": "HSE06 supercell at one k-point, with the atoms held where r²SCAN left them after a search in PBEsol, and corrected for its size", "program": "VASP 6.6.1, with our DFT code for the band gap and the permittivities, and pydefect 0.10.1 for the correction"}, "notes": ["The study in r²SCAN has these doubts. A charge more negative than −1 would be unusual for this defect, and isn't counted. Its last electrons may be trapped on the host's atoms beside it. Whether a charge more negative than −1 is stable isn't known, since that turns on an energy that this method can't give. The hybrid ran only on its structures, so a level beside a charge of −2 isn't settled here either.", "Each charge's spin was chosen at a k-point that splits degenerate levels, and in PBEsol unless another came close there, so a higher one may be the true one. Only the nearest neighbours are listed, so longer bonds may be left out.", "In such a compound of Mo, HSE06's gap may be too wide as well as too narrow, and the levels' depths err with it.", "The remaining notes are on the crystal's structure and ground state.", "The gap in r²SCAN is typically 20 to 30% too narrow, by our tests."], "caution": "Some of these results are doubtful; see the notes after them.", "values": {"host_band_gap_eV": 3.21, "stable_charges": [1, 0, -1], "further_charges_may_be_stable": true, "transition_levels": [{"charges": "+1/0", "above_valence_band_eV": 1.0, "below_conduction_band_eV": 2.22}, {"charges": "0/-1", "above_valence_band_eV": 2.11, "below_conduction_band_eV": 1.11}]}, "structure": {"cell": {"a": 7.475, "c": 11.254}, "sites": [["Ba", "2a", 0, 0, 0], ["Mo", "8i", 0.1219, 0.1219, 0.3697], ["P", "4c", 0, 0.5, 0], ["O", "8i", 0.1291, 0.1291, 0.5865], ["O", "8i", 0.1411, 0.1411, 0.2211], ["O", "16j", 0.1144, 0.3744, 0.9222]], "relaxed_in": "r²SCAN", "starting_structure": "a measured one from the Crystallography Open Database"}, "ground_state": {"method": "r²SCAN", "program": "our DFT code", "energy_above_hull_meV_per_atom": 0, "magnetic_order": "none"}, "notes_on_the_results": {"notes": ["Charges from +1 to −3 were calculated, in a supercell of 92 atoms whose images lie 10.6 Å apart. There, at one mean-value k-point, away from Γ, VASP relaxed 21 defect structures with PBEsol, and then, with r²SCAN, the best at each charge that the defect held. A relaxation stops, often at its first step in the second functional, once it is predicted to gain under 4 meV more in the first or 8 meV in the second, and that gain is counted. One that runs out of steps may have up to 50 meV left. The size correction (after Kumagai and Oba) uses a static permittivity of 7.6 to 9.0 by axis. Of three sites it is on the one that is lowest at a charge of +1, by 0.16 and 0.80 eV in PBEsol. Its other charges were started only there, and on another site its levels may differ.", "VASP then ran HSE06 on four of the defect's structures and on the perfect cell, with the atoms held. Those are the states that were stable in r²SCAN or might become so, and the hybrid hasn't tested any other charge. The valence-band top is the perfect cell's highest level, moved by r²SCAN's step from its k-point to the true top, and the gap of 3.2 eV is HSE06's by our DFT code.", "As the Fermi level rises through the gap, the defect's charge seems to go from +1 to 0, then −1, then −2. (+1/0) lies 1.00 eV above the valence-band top and 2.22 eV below the conduction-band bottom. (0/−1) lies 2.11 eV above the valence-band top and 1.11 eV below the conduction-band bottom. (−1/−2) isn't settled, and came out 3.05 eV above the valence-band top and 0.17 eV below the conduction-band bottom.", "Counting from the valence-band top, the study from r²SCAN's energies, in the same gap, has (+1/0) at 1.19 eV; (0/−1) at 2.17 eV; (−1/−2) at 2.85 eV. Not all of that study's levels are settled.", "At a charge of +1, it has 1 Mo at 2.19 Å, 1 O at 2.63 Å and 1 Ba at 3.12 Å, where O had 1 Mo at 1.69 Å and 1 Ba at 2.90 Å, and lies 0.3 Å off the site. At a charge of 0, with one unpaired electron and 74% of the atoms' spin on one Mo, it has 1 Mo at 2.24 Å, 1 O at 2.70 Å and 1 Ba at 3.05 Å, where O had 1 Mo at 1.69 Å, 1 O at 2.86 Å and 1 Ba at 2.90 Å, and lies 0.3 Å off the site. At a charge of −1, with two unpaired electrons and 78% of the atoms' spin on one Mo, it has 1 Mo at 2.32 Å, 1 O at 2.73 Å and 1 Ba at 3.02 Å, where O had 1 Mo at 1.69 Å, 1 O at 2.86 Å and 1 Ba at 2.90 Å. At a charge of −2, with one unpaired electron and 79% of the atoms' spin on one Mo, it has 1 Mo at 2.36 Å, 1 O at 2.84 Å and 1 Ba at 3.15 Å, where O had 1 Mo at 1.69 Å, 1 O at 2.86 Å and 1 Ba at 2.90 Å.", "At a charge of −2, HSE06 leaves a force of 0.9 eV/Å, net of any in the perfect cell, on an atom, so that state might gain up to some tenths of an eV by relaxing.", "That near the conduction-band bottom, and at so high a charge, (−1/−2) may not lie in the gap at all, given the error of the correction for the cell's size."], "on_the_method": {"known_error": "Twenty donors' levels were 0.13 eV from measured ones on average, but the eight deeper than 0.1 eV were 0.3 off and the worst 1.2."}}, "run_times": {"this_property": ["Our DFT code, r²SCAN single point (23 atoms, 3×3×3 k-mesh): 10 s on 4 vCPUs (AMD EPYC).", "Our DFT code, HSE06 single point with band energies (23 atoms, 3×3×3 k-mesh, bands at 5 k-points): 2.1 min on 16 vCPUs (AMD EPYC).", "Our DFT code, r²SCAN single point with band energies (23 atoms, 75 k-points, bands at 4 k-points): 17 s on 4 vCPUs (AMD EPYC).", "Our DFT code, r²SCAN DFPT Γ-point phonons, permittivity and Born charges with their ground state (23 atoms, 75 k-points, further k-points of its own for the field's response): 71 s on 16 vCPUs (AMD EPYC).", "pydefect, finite-size charge corrections, 25 runs: 2 to 4 s each on 4 vCPUs (AMD EPYC), summing to 72 s.", "Its runs, timed or not, include those on the perfect crystal, and the semilocal search for the defect's structures."]}}